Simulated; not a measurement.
{"material": "rutile TiO₂, as a (111) film clamped to the lattice of SnO₂", "wanted": "its permittivity, soft modes and gap, as a capacitor's dielectric", "series": ["rutile TiO₂, as a (hkl) film clamped to the lattice of SnO₂: the film's plane changes", "rutile TiO₂, as a (111) film clamped to the lattice of an electrode: the electrode changes", "rutile TiO₂, as a (111) film strained towards the lattice of SnO₂: the share of the misfit changes"], "method": "Plane-wave PAW DFT in VASP 6.6.1 (a patched build, r10), at 0 K and without spin, in a neutral periodic cell, Ti₈O₁₆. It has a cutoff of 600 eV, mostly the GW potentials, a correction for Pulay stress, and 16 k-points, moved a quarter of a step off Γ. The learned potential PET-MAD searched for distortions from 33 shaken starts, and PBEsol relaxed its lowest 2 minima and went on from the lowest. As that was polar, PBEsol also relaxed three starts with rutile's vibration at (½, ½, ¼) in place of the polar shift, of which none ended clearly lower. Each functional relaxed the atoms and the lattice itself, and went on downhill wherever a vibration at Γ was unstable, alone or with a strain, whose stiffness was taken from the learned potential. So only distortions with this cell's period were tried. The film is a bulk cell with no surfaces, which can stretch and shear out of its plane. Its strain is counted from the stress-free cell's lattice in the same functional, made tetragonal at its own volume, and is positive in tension. The electrode gives only its lattice, which is relaxed in that functional without spin. The misfit is between the two crystals' lattices, each averaged to its ideal phase's symmetry. Force constants are by central differences: along all 69 directions in PBEsol, and along the soft and polar ones (10 in r²SCAN+rVV10 and 10 in the LDA) in the others, with PBEsol's between the rest. Optical permittivities and Born charges are by perturbation theory, which VASP doesn't have for meta-GGAs. So each permittivity that is labelled r²SCAN+rVV10 has that functional's structure and forces, but PBEsol's optical part and Born charges on that structure. For fields of 1 MV/cm, the atoms are relaxed at fixed strain under the field's forces on their zero-field Born charges, with the symmetry that the field leaves. Gaps are on a finer mesh through Γ. A hybrid's is for the r²SCAN+rVV10 structure, as PBEsol's gap there plus the hybrid's change from it on a coarse mesh. The dielectric-dependent hybrid is PBE0 with its share of exact exchange set to 1 over PBEsol's mean optical permittivity there.", "definitions": "Permittivities are relative and at fixed strain, for one domain with classical ions at 0 K, and have no part from moving walls, hopping defects or carriers. a, b and c are the conventional axes of the ideal rutile structure, as this cell deforms them. Where it shears them, values along a, b and c are along the three perpendicular directions that lie nearest to them. A mean is a third of the trace. A numerical range is for every force constant being 0.1 eV/Å² stiffer or softer, and a permittivity is given as over a value where a direction that carries a dipole is too flat to resolve. The permittivity between two fields is the change in electric displacement over the change in field, each applied to the relaxed cell. An axis's soft mode is the lowest transverse vibration that gives at least a tenth of the ions' permittivity along it, or else the one that gives most. Where several give about a tenth, a slight change in the forces can change which that is. Even with no strain, a film's plane can split equal vibrations, and so their share. A negative frequency is an imaginary one. A polar distortion is one that allows a polarisation which the ions on their ideal sites wouldn't, and may be only a dopant's off-centring. Shifts are from the nearest ideal sites, less the anions' mean shift. Their polarisation has no part from the electrons, and includes that of the atoms that move around a dopant or vacancy, which isn't ferroelectricity. Space groups hold within 0.012 Å, and coordinations are Hoppe's effective ones. A cell's framework is the bonds of the cations on Ti's sites, up to 1.3 times each one's mean length. The cell counts as its phase while it keeps most of the ideal framework's bonds, gains few others, and keeps roughly its shape, so it may be tilted, distorted, or rebuilt around a dopant.", "known_errors": ["Against measurements, where the first method is judged by marks that were set beforehand. In these checks alone, a cell with any polar distortion counts as having a 1/ε of 0, since none of the measured crystals is ferroelectric.", "1/ε of rutile, anatase, SnO₂ and GeO₂ at room temperature, in r²SCAN+rVV10, PBEsol and the LDA: 7 values are off by a mean 27%, 31% and 21%, or with signs −23%, −31% and −19% (mark 20%). That misses.", "1/ε of rutile, titanates and BaZrO₃ under 50 K, in r²SCAN+rVV10, PBEsol and the LDA: 6 values are off by a mean 32%, 49% and 31%, or with signs −27%, −49% and −2.7% (mark 20%). That misses.", "1/ε between undoped oxides or their axes, in r²SCAN+rVV10, PBEsol and the LDA: 20 changes are off by 23%, 24% and 26% of their mean size (mark 50%); the sign is right in 20, 20 and 20 of 20 (mark 80%). That passes. Scored again afterwards, with each polar cell's own permittivity: 20 changes are off by 24%, 26% and 26% of their mean size; the sign is right in 20, 19 and 20 of 20.", "Anatase's soft mode under strain, with no measurement on strained rutile, in r²SCAN+rVV10, PBEsol and the LDA: 3 changes are off by 113%, 121% and 62% of their mean size (mark 50%); the sign is right in 3, 3 and 3 of 3 (mark 100%). That misses.", "SrTiO₃'s permittivity between ±1 MV/cm at room temperature, from a fit that is probably extrapolated, and which of two directions in rutile a field lowers more, in r²SCAN+rVV10, PBEsol and the LDA: 1 value is off by 39%, 54% and 17%, or with signs 39%, 54% and 17% (mark 30%); the sign is right in 1, 1 and 1 of 1 (mark 100%). That misses.", "Undoped oxides' soft modes at room temperature, in r²SCAN+rVV10, PBEsol and the LDA: 11 values are off by a mean 17%, 27% and 15%, or with signs −14%, −27% and −9% (mark 15%). That misses.", "Lattice constants from rutile to RuO₂, IrO₂ and SnO₂, in r²SCAN+rVV10, PBEsol and the LDA: 6 changes are off by 10%, 17% and 16% of their mean size (mark 20%); the sign is right in 6, 6 and 6 of 6 (mark 100%). That passes.", "Undoped oxides' lattice constants at room temperature, in r²SCAN+rVV10, PBEsol and the LDA: 12 values are off by a mean 0.2%, 0.3% and 1.2%, or with signs −0.2%, −0.3% and −1.2% (mark 0.5%). That passes.", "Undoped oxides' optical permittivity, which for the first method is PBEsol's on its structure, in r²SCAN+rVV10, PBEsol and the LDA: 7 values are off by a mean 15%, 16% and 15%, or with signs 15%, 16% and 15% (mark 10%). That misses.", "Undoped oxides' gaps, mostly optical ones, in HSE06, the dielectric-dependent hybrid, r²SCAN+rVV10, PBEsol and the LDA: 18 values are off by a mean 8%, 6%, 29%, 42% and 40%, or with signs −2.6%, 3.0%, −29%, −42% and −40% (mark 10%); 11 changes are off by 38%, 20%, 38%, 48% and 43% of their mean size (mark 50%); the sign is right in 10, 11, 10, 9 and 10 of 11 (mark 80%). That passes.", "Undoped rutile TiO₂ is much too soft here. Its permittivity in r²SCAN+rVV10 is about 270 along a and 440 along c, against a measured 90 and 167 at room temperature, and 115 and 251 at 4 K (Samara and Peercy). So it probably turns polar too readily with strain or dopants. In PBEsol even the stress-free crystal distorts, by its vibration at (½, ½, ¼), which the real one doesn't.", "A ferroelectric cell's permittivity is that of one frozen domain. So a dopant or strain that makes it more polar can lower it here, and yet raise it at room temperature, by bringing the Curie point nearer. No such permittivity has a check against measurements.", "A finer k-mesh moved a soft mode's force constant by up to 0.1 eV/Å² in rutile, anatase and SrTiO₃, which is about 3% of a permittivity of 100, and 30% of one of 1,000. Equivalent axes can differ by as much. Four cases were repeated whole on finer meshes, which moved their gaps by under 1%.", "In the first 63 repeats in Quantum ESPRESSO, with other potentials, PBEsol's 1/ε differed by a median 3%. Soft crystals differed more: KTaO₃'s permittivity was about 330 here and 2,500 there, and BaO's 109 and 75.", "The learned potential slightly favours polar forms. Of the first 135 cells that were searched again from another seed, two ended lower, by 1 and 4 meV per formula unit. "], "doubts": ["Some of these results are doubtful; see the notes after them."], "static_permittivity_normal_to_the_film": {"r²SCAN+rVV10": 128, "PBEsol": 113, "LDA": 144}, "static_permittivity_along_a_b_c": {"r²SCAN+rVV10": [75.2, 75.2, 175], "PBEsol": [59.3, 59.3, 149], "LDA": [70.2, 70.2, 191]}, "mean_static_permittivity": {"r²SCAN+rVV10": 109, "PBEsol": 89.3, "LDA": 110}, "principal_static_permittivities": {"r²SCAN+rVV10": [40.1, 109, 176], "PBEsol": [32.5, 84.3, 151], "LDA": [39.2, 98.7, 193]}, "optical_permittivity_along_a_b_c": {"PBEsol on the r²SCAN+rVV10 structure": [6.38, 6.38, 8.12], "PBEsol": [6.15, 6.15, 7.92], "LDA": [6.45, 6.45, 8.18]}, "normal to the film": {"static_permittivity's_numerical_range": {"r²SCAN+rVV10": [121, 136], "PBEsol": [107, 119], "LDA": [135, 154]}, "permittivity_between_fields_of_±1_MV_per_cm": {"r²SCAN+rVV10": 132, "PBEsol": 118, "LDA": 151}, "polarisation_gained_in_each_field_uC_per_cm2": {"r²SCAN+rVV10": [13.34, 9.79], "PBEsol": [12.19, 8.61], "LDA": [15.87, 10.72]}, "energy_stored_in_each_field_J_per_cm3": {"r²SCAN+rVV10": [7.04, 4.67], "PBEsol": [6.53, 4.09], "LDA": [8.46, 5.05]}}, "soft_mode_along_a_b_c_per_cm": {"r²SCAN+rVV10": [87, 87, 91], "PBEsol": [96, 96, 98], "LDA": [95, 95, 93]}, "its_share_of_the_ions'_permittivity": {"r²SCAN+rVV10": [0.37, 0.37, 0.54], "PBEsol": [0.34, 0.34, 0.42], "LDA": [0.29, 0.29, 0.59]}, "the_cell's_lowest_and_highest_optical_vibration_per_cm": {"PBEsol": [63, 769]}, "gap_eV": {"r²SCAN+rVV10": 2.53, "PBEsol": 2.26, "LDA": 2.15, "HSE06": 3.71, "dielectric-dependent hybrid": 3.46}, "dielectric-dependent_hybrid's_share_of_exact_exchange": 0.144, "space_group": {"r²SCAN+rVV10": "Cc, with a polar distortion", "PBEsol": "Cc, with a polar distortion", "LDA": "Cc, with a polar distortion"}, "a_b_c_A": {"r²SCAN+rVV10": [4.74, 4.74, 2.96], "PBEsol": [4.768, 4.768, 2.947], "LDA": [4.716, 4.716, 2.926]}, "angles_deg": {"r²SCAN+rVV10": [93.2, 93.2, 90.2], "PBEsol": [93.3, 93.3, 90.0], "LDA": [93.5, 93.5, 90.2]}, "volume_per_formula_unit_A3": {"r²SCAN+rVV10": 33.15, "PBEsol": 33.38, "LDA": 32.42}, "mean_polar_shift_of_Ti_along_a_b_c_A": {"r²SCAN+rVV10": [-0.084, -0.084, 0.078], "PBEsol": [-0.097, -0.097, 0.085], "LDA": [-0.08, -0.08, 0.085]}, "polarisation_of_the_ions'_shifts_by_formal_charges_uC_per_cm2": {"r²SCAN+rVV10": 27.5, "PBEsol": 31.0, "LDA": 28.0}, "as_a_film": {"normal_along_a_b_c": [0.47, 0.47, 0.75], "electrode's_a_c_A": {"r²SCAN+rVV10": [4.747, 3.201], "PBEsol": [4.769, 3.211], "LDA": [4.724, 3.192]}, "strain_of_a_c_that_sets_the_plane_percent": {"r²SCAN+rVV10": [3.56, 8.48], "PBEsol": [3.83, 9.26], "LDA": [3.8, 9.34]}, "mean_stress_in_the_plane_GPa": {"r²SCAN+rVV10": 12.3, "PBEsol": 11.0, "LDA": 13.6}, "energy_over_the_stress-free_cell_meV_per_formula_unit": {"r²SCAN+rVV10": 141.8, "PBEsol": 140.6, "LDA": 165.8}}, "what_explains_them_in_r²SCAN+rVV10": {"by_element": {"Ti": {"mean_bond_A": 1.944, "shortest_bond_A": 1.846, "coordination": 5.2, "largest_shift_A": 0.22, "mean_PBEsol_born_charge_along_a_b_c_e": [5.35, 5.35, 7.12]}, "O": {"largest_shift_A": 0.06, "mean_PBEsol_born_charge_along_a_b_c_e": [-2.68, -2.68, -3.56]}}, "framework's_bonds": {"ideal": 48, "lost": 0, "new": 0}, "valence_edge": {"over_the_mean_potential_at_the_oxygen_cores_eV": 122.67, "elements'_shares": {"O": 0.96}}, "conduction_edge": {"over_the_mean_potential_at_the_oxygen_cores_eV": 125.19, "elements'_shares": {"Ti": 0.95, "O": 0.05}}}, "changes": {"from": "rutile TiO₂, as a (111) film at 0% biaxial strain", "1000 over the static permittivity normal to the film": {"r²SCAN+rVV10": 5.0, "PBEsol": 7.2, "LDA": 3.2, "methods_agree_on_the_sign": "yes"}, "1000 over the mean static permittivity": {"r²SCAN+rVV10": 6.1, "PBEsol": 9.1, "LDA": 5.0, "methods_agree_on_the_sign": "yes"}, "the permittivity between fields of ±1 MV/cm normal to the film": {"r²SCAN+rVV10": -122.0, "PBEsol": -217.0, "LDA": -69.0, "methods_agree_on_the_sign": "yes"}, "the gap, in eV": {"r²SCAN+rVV10": 0.32, "PBEsol": 0.39, "LDA": 0.31, "HSE06": 0.31, "dielectric-dependent hybrid": 0.46, "methods_agree_on_the_sign": "yes"}}, "r²SCAN+rVV10_structure": {"cell_A": [[4.721, 4.721, -0.482], [4.747, -4.747, 0.0], [-4.708, 0.039, -5.679]], "fractional_positions": {"Ti": "0.3609 0.8485 0.7367; 0.1091 0.5949 0.2365; 0.8609 0.3881 0.7367; 0.2349 0.2271 0.4968; 0.6091 0.1416 0.2365; 0.9821 0.9969 0.9967; 0.7349 0.7697 0.4968; 0.4821 0.4999 0.9967", "O": "0.3783 0.1860 0.7509; 0.3808 0.5728 0.7547; 0.0699 0.7521 0.5102; 0.4535 0.7517 0.5035; 0.1274 0.3181 0.2500; 0.1292 0.9342 0.2511; 0.2032 0.5025 0.0027; 0.8783 0.0648 0.7509; 0.8808 0.6819 0.7547; 0.5699 0.2581 0.5102; 0.9535 0.2518 0.5035; 0.6274 0.4319 0.2500; 0.3206 0.0095 0.0102; 0.7032 0.0002 0.0027; 0.6292 0.8170 0.2511; 0.8206 0.5007 0.0102"}}, "notes_on_the_results": {"doubts": ["In r²SCAN+rVV10, PBEsol and the LDA the cell is polar, so its permittivity may be a frozen ferroelectric's, and far from that at room temperature."]}, "run_times": ["a search with the learned potential PET-MAD, 3 runs (12 to 24 atoms): 35 to 72 s each on 16 vCPUs (AMD EPYC, Intel Xeon).", "PBEsol relaxation in VASP, 14 runs (12 to 24 atoms): 206 to 1,253 s each on 16 vCPUs (AMD EPYC, Intel Xeon).", "PBEsol forces on displaced atoms in VASP, 15 runs (24 atoms): 512 to 1,423 s each on 16 vCPUs (AMD EPYC, Intel Xeon).", "r²SCAN+rVV10 relaxation in VASP, 3 runs (12 to 24 atoms): 706 to 1,492 s each on 16 vCPUs (AMD EPYC).", "PBEsol permittivity and Born charges by perturbation theory in VASP, 3 runs (24 atoms): 1,226 to 1,707 s each on 16 vCPUs (AMD EPYC, Intel Xeon).", "r²SCAN+rVV10 forces on displaced atoms in VASP, 6 runs (24 atoms): 730 to 1,132 s each on 16 vCPUs (AMD EPYC, Intel Xeon).", "r²SCAN+rVV10 relaxation under constant forces in VASP, 4 runs (24 atoms): 747 to 1,618 s each on 16 vCPUs (AMD EPYC, Intel Xeon).", "r²SCAN+rVV10 levels on a fine mesh in VASP (24 atoms): 353 s on 16 vCPUs (Intel Xeon).", "PBEsol relaxation under constant forces in VASP, 2 runs (24 atoms): 376 to 446 s each on 16 vCPUs (AMD EPYC).", "PBEsol levels on a fine mesh in VASP, 3 runs (24 atoms): 230 to 295 s each on 16 vCPUs (AMD EPYC).", "LDA relaxation in VASP, 3 runs (12 to 24 atoms): 368 to 877 s each on 16 vCPUs (AMD EPYC).", "LDA forces on displaced atoms in VASP, 3 runs (24 atoms): 286 to 588 s each on 16 vCPUs (AMD EPYC, Intel Xeon).", "LDA permittivity and Born charges by perturbation theory in VASP (24 atoms): 1,086 s on 16 vCPUs (AMD EPYC).", "LDA relaxation under constant forces in VASP, 2 runs (24 atoms): 574 to 771 s each on 16 vCPUs (AMD EPYC).", "LDA levels on a fine mesh in VASP (24 atoms): 270 s on 16 vCPUs (AMD EPYC).", "HSE06 single point in VASP, 2 runs (24 atoms): 667 to 852 s each on 32 vCPUs (AMD EPYC, Intel Xeon).", "dielectric-dependent hybrid single point in VASP (24 atoms): 435 s on 32 vCPUs (AMD EPYC)."]}